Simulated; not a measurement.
{"formula": "NiCu3", "space_group": "Imm2", "property": "plasma frequency and Fermi velocity", "method": {"name": "r²SCAN", "program": "The DFT code and BoltzTraP2 26.3.1", "known_error": "In our tests on 28 metals, its plasma frequencies missed the measured ones by 13% in the median and were mostly too high, most of all in the magnets Fe and FeSn, at 1.7 and 2.6 times the measured."}, "notes": ["BoltzTraP2 interpolated the bands from 766 irreducible k-points. The sums over the Fermi surface are at 300 K, without spin–orbit coupling. The plasma frequency is Drude's, unscreened. All electrons are taken to have one mean free path λ, which isn't calculated. Correlations that make electrons heavier are left out."], "values": {"plasma_frequency_eV": 6.19, "rms_fermi_velocity_1e5_m_per_s": 5.81, "resistivity_times_mean_free_path_1e-16_ohm_m2": 7.64, "lowest_plasma_frequency_eV": 6.0, "highest_plasma_frequency_eV": 6.38, "resistivity_times_mean_free_path_along_best_axis_1e-16_ohm_m2": 6.39, "resistivity_times_mean_free_path_along_worst_axis_1e-16_ohm_m2": 8.57}, "structure": {"cell": {"a": 2.499, "b": 8.241, "c": 4.329}, "sites": [["Ni", "2a", 0, 0, 0], ["Cu", "2b", 0, 0.5, 0.0012], ["Cu", "4d", 0, 0.2517, 0.6658]], "relaxed_in": "r²SCAN", "starting_structure": "a calculated one from the Alexandria database"}, "ground_state": {"method": "r²SCAN", "program": "dft", "energy_above_hull_meV_per_atom": 39, "magnetic_order": "none"}, "notes_on_the_results": {"notes": ["The plasma frequency is 6.38 eV along a, 6.19 along b and 6.00 along c, with a root mean square of 6.19. On their own k-mesh, these sums have 0.48 states per eV and atom at the Fermi level.", "The resistivity times λ is 6.39 × 10⁻¹⁶ Ω m² along a, 8.37 along b and 8.57 along c, with a harmonic mean of 7.64.", "The remaining notes are on the crystal's structure and ground state.", "Another structure of this formula, one built by analogy with a form of PdCu₃, in space group P4/mmm, lies 14 meV per atom below the crystal."]}, "run_times": {"this_property": ["r²SCAN single point with band energies, 3 runs (4 atoms, 1,024 k-points): from 20 s (bands at 290 k-points) to 31 s (bands at 766 k-points) on 4 vCPUs (AMD EPYC), summing to 73 s.", "BoltzTraP2, band interpolation and Boltzmann transport, 2 runs (4 atoms, 5 bands): 11 s (290 irreducible k-points) and 11 s (766 irreducible k-points) on 4 vCPUs (AMD EPYC).", "Together these used 6.3 vCPU-minutes."]}}